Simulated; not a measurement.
{"formula": "Zn2VO3(PO4)", "space_group": "Cm", "property": "electronic permittivity and Born charges", "method": {"name": "HSE06 perturbation theory, with the ions held, on the structure from r²SCAN", "program": "dft", "known_error": "In our tests of HSE06 on 19 crystals without moments, the electronic permittivity was typically 2% from the measured one, and at worst 35% too low."}, "notes": ["The indices and the reflectance, at normal incidence, hold well below the gap and above the vibrations, and the polarisability is by Clausius and Mossotti's relation. A single permittivity is a mean over directions, and the single index and the reflectance follow from the mean electronic permittivity. The principal indices are listed lowest first, and the birefringence is their spread.", "Tensors have x along a and y in the plane of a and b, and a Born tensor is that of the atom at its site's listed position, with a row for each direction of the field. An element's sites are numbered in the structure's order.", "The structure's stability wasn't tested in HSE06.", "The remaining notes are on the crystal's structure and ground state.", "In our tests on thirteen oxides of pentavalent V, the gap in r²SCAN was from 13% narrower than the measured one to 30% wider, and more often wider."], "values": {"electronic_permittivity": 3.69, "refractive_index": 1.92, "principal_refractive_indices": [1.903, 1.926, 1.935], "birefringence": 0.033, "reflectance_below_the_gap": 0.099, "electronic_polarisability_Å3_per_formula_unit": 14.1, "electronic_permittivity_tensor": [[3.71, 0, -0.01], [0, 3.62, 0], [-0.01, 0, 3.74]], "born_charges_e": [{"site": "Zn", "mean": 2.62, "tensor": [[2.44, -0.09, 0.02], [-0.49, 2.64, 0], [0.08, -0.35, 2.79]]}, {"site": "V", "mean": 4.66, "tensor": [[5.12, 0, -0.05], [0, 4.22, 0], [-0.37, 0, 4.64]]}, {"site": "P", "mean": 4.32, "tensor": [[5.22, 0, -0.34], [0, 3.9, 0], [-0.13, 0, 3.83]]}, {"site": "O1", "mean": -1.98, "tensor": [[-1.44, 0, -0.82], [0, -0.97, 0], [-0.76, 0, -3.53]]}, {"site": "O2", "mean": -2.35, "tensor": [[-4.99, 0, 1.14], [0, -0.88, 0], [1.11, 0, -1.19]]}, {"site": "O3", "mean": -2.09, "tensor": [[-2.54, 0, -0.79], [0, -1.51, 0], [-0.52, 0, -2.22]]}, {"site": "O4", "mean": -1.94, "tensor": [[-1.75, 0.11, 0.21], [0.08, -2.29, -0.77], [0.01, -0.84, -1.77]]}, {"site": "O5", "mean": -1.96, "tensor": [[-1.38, 0.12, 0.2], [0.06, -2.73, -1.41], [0.25, -1.4, -1.78]]}]}, "structure": {"cell": {"a": 6.43, "b": 8.359, "c": 4.78, "beta": 104.33}, "sites": [["Zn", "4b", 0, 0.1913, 0], ["V", "2a", 0.2612, 0, 0.596], ["P", "2a", 0.7231, 0, 0.4063], ["O", "2a", 0.1135, 0, 0.2444], ["O", "2a", 0.5249, 0, 0.5378], ["O", "2a", 0.9164, 0, 0.6752], ["O", "4b", 0.221, 0.3487, 0.2261], ["O", "4b", 0.2645, 0.1706, 0.7902]], "relaxed_in": "r²SCAN", "starting_structure": "a calculated one from the Open Quantum Materials Database"}, "ground_state": {"method": "r²SCAN", "program": "dft", "energy_above_hull_meV_per_atom": 6, "magnetic_order": "none"}, "run_times": {"this_property": ["HSE06 single point (11 atoms, 36 k-points): 12 s on 16 vCPUs (Intel Xeon).", "HSE06 DFPT permittivity and Born charges with their ground state (11 atoms, 36 k-points, further k-points of its own for the field's response): 42 s on 16 vCPUs (Intel Xeon).", "Together these used 14 vCPU-minutes."]}}